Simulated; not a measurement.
{"formula": "CsAu3S2", "space_group": "P-3m1", "property": "refractive index and optical absorption", "method": {"name": "r²SCAN with spin–orbit coupling, by independent particles, with the shift that would give HSE06's gap without the coupling, and without excitons, local fields or phonons", "program": "dft", "known_error": "In our tests it missed 15 measured gaps of compounds of Tl, Pb or Bi by 0.4 eV on average, mostly too low, and eight refractive indices were 4% too high."}, "notes": ["Each transition is smeared by 0.1 eV, which limits how well an onset is placed.", "The onsets share the error of HSE06's gap. In our tests on 150 semiconductors to which it gave 1 to 4 eV, HSE06 missed the measured gap by 0.3 eV on average, and was up to about 1 eV too narrow in ionic ones.", "The remaining notes are on the crystal's structure and ground state.", "The gap in r²SCAN+rVV10 is typically 20 to 30% too narrow, by our tests.", "With spin–orbit coupling a gap in r²SCAN+rVV10 is usually too narrow, so it needn't be nearer the real one than the gap without."], "caution": "The crystal's structure or ground state is in some doubt; see the notes after the results.", "values": {"refractive_index_at_long_wavelengths": 2.46, "electronic_permittivity": 6.06, "refractive_index_at_589_nm": 2.7, "refractive_index_at_589_nm_by_polarisation": {"across c": 2.82, "along c": 2.43}, "birefringence_at_long_wavelengths": 0.256, "birefringence_at_589_nm": 0.393, "abbe_number": null, "onset_of_direct_absorption_at_1_per_μm_eV": 2.46, "onset_above_band_gap_eV": 0.05, "onset_of_direct_absorption_at_10_per_μm_eV": 3.03, "direct_absorption_at_589_nm_per_μm": 0, "efficiency_of_an_ideal_solar_cell_0.5_μm_thick_by_direct_absorption_percent": 12.7}, "structure": {"cell": {"a": 6.218, "c": 4.984}, "sites": [["Cs", "1a", 0, 0, 0], ["Au", "3f", 0.5, 0, 0.5], ["S", "2d", "1/3", "2/3", 0.2021]], "relaxed_in": "r²SCAN+rVV10", "starting_structure": "a measured one from the Crystallography Open Database"}, "ground_state": {"method": "r²SCAN+rVV10", "program": "dft", "energy_above_hull_meV_per_atom": 0, "magnetic_order": "none"}, "notes_on_the_results": {"notes": ["Every transition is moved up by 0.48 eV, which without the coupling would make the least direct gap 2.70 eV, as in HSE06. The coupling narrows r²SCAN's least direct gap by 0.28 eV, to 1.94 eV, which the shift makes 2.42 eV. It narrows r²SCAN's band gap by 0.22 eV, and the same change turns the 2.62 eV in HSE06 into 2.41 eV.", "Some polarisation reaches 1 per μm at 2.44 eV, and at 2.63 eV all of them do, a spread of 0.19 eV. By axis, it is first reached at 2.44 eV across c and 2.63 eV along c.", "Up to 9 eV, the mean ε₂, smoothed, has peaks of 6.7 at 3.6 eV and 7.4 at 5.7 eV.", "The mean index rises by 0.2820 from 656 to 486 nm, for an Abbe number of 6.0, which doesn't count, since the crystal absorbs at or near those wavelengths.", "Sunlight (AM1.5G) offers 7.4 mA/cm² above the band gap of 2.41 eV, of which a film 500 nm thick on a mirror, with no reflection at its front, absorbs 6.6. With only the radiative loss of a perfect absorber with that gap, a film's efficiency would be 12.7%.", "Without the coupling, by the same functional and shift, absorption would reach 1 per μm at 2.70 eV, which is 0.08 eV above its band gap of 2.62 eV; the index at 589 nm would be 2.63; a film's efficiency would be 8.2%.", "The remaining notes are on the crystal's structure and ground state.", "Learned potentials relaxed some other structures of this formula and put them higher, and DFT didn't calculate them, so one may still be lower."]}, "run_times": {"this_property": ["r²SCAN single point, 2 runs (6 atoms): 5 s (80 k-points) and 7 s (252 k-points) on 4 vCPUs (AMD EPYC).", "r²SCAN single point with band energies, 2 runs (6 atoms, 80 k-points): 5 s (bands at 18 k-points) and 9 s (bands at 69 k-points) on 4 vCPUs (AMD EPYC).", "HSE06 single point with band energies (6 atoms, 80 k-points, bands at 3 k-points): 12 s on 16 vCPUs (AMD EPYC).", "r²SCAN+SOC single point with band energies (6 atoms, 80 k-points, with a search for the band edges over many further k-points): 8 s on 16 vCPUs (AMD EPYC).", "r²SCAN+SOC single point with independent-particle optics (6 atoms, 80 k-points, 10,000-point k-mesh for the optics, 62 empty bands): 23 min on 16 vCPUs (AMD EPYC).", "r²SCAN single point with independent-particle optics (6 atoms, 80 k-points, 10,000-point k-mesh for the optics, 31 empty bands): 82 s on 16 vCPUs (AMD EPYC).", "r²SCAN single point with independent-particle optics (6 atoms, 150 k-points, 31 empty bands): 3.3 min on 4 vCPUs (AMD EPYC).", "Together these used 6.7 vCPU-hours."]}}